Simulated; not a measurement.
{"formula": "Hf4Al3", "space_group": "P6/mmm", "property": "plasma frequency and Fermi velocity", "method": {"name": "r²SCAN", "program": "The DFT code and BoltzTraP2 26.3.1", "known_error": "In our tests on 28 metals, its plasma frequencies missed the measured ones by 13% in the median and were mostly too high, most of all in the magnets Fe and FeSn, at 1.7 and 2.6 times the measured."}, "notes": ["BoltzTraP2 interpolated the bands from 133 irreducible k-points. The sums over the Fermi surface are at 300 K, without spin–orbit coupling. The plasma frequency is Drude's, unscreened. All electrons are taken to have one mean free path λ, which isn't calculated. Correlations that make electrons heavier are left out."], "values": {"plasma_frequency_eV": 3.57, "rms_fermi_velocity_1e5_m_per_s": 5.3, "resistivity_times_mean_free_path_1e-16_ohm_m2": 21.6, "lowest_plasma_frequency_eV": 2.82, "highest_plasma_frequency_eV": 4.72, "resistivity_times_mean_free_path_along_best_axis_1e-16_ohm_m2": 12.5, "resistivity_times_mean_free_path_along_worst_axis_1e-16_ohm_m2": 33.7}, "structure": {"cell": {"a": 5.339, "c": 5.405}, "sites": [["Hf", "2c", "1/3", "2/3", 0], ["Hf", "2e", 0, 0, 0.2401], ["Al", "3g", 0.5, 0, 0.5]], "relaxed_in": "r²SCAN", "starting_structure": "a calculated one from the Materials Project"}, "ground_state": {"method": "r²SCAN", "program": "dft", "energy_above_hull_meV_per_atom": 0, "magnetic_order": "none"}, "notes_on_the_results": {"notes": ["The plasma frequency is 2.82 eV in the ab plane and 4.72 along c, with a root mean square of 3.57.", "The resistivity times λ is 33.7 × 10⁻¹⁶ Ω m² in the ab plane and 12.5 along c, with a harmonic mean of 21.6."]}, "run_times": {"this_property": ["r²SCAN single point with band energies, 2 runs (7 atoms, 8×8×8 k-mesh): 12 s (bands at 60 k-points) and 16 s (bands at 133 k-points) on 4 vCPUs (AMD EPYC).", "r²SCAN single point with band energies (7 atoms, 8×8×8 k-mesh, bands at 320 k-points): 19 s on 16 vCPUs (Intel Xeon).", "BoltzTraP2, band interpolation and Boltzmann transport, 2 runs (7 atoms, 6 bands): 5 s (60 irreducible k-points) and 6 s (133 irreducible k-points) on 4 vCPUs (AMD EPYC).", "Together these used 7.7 vCPU-minutes."]}}